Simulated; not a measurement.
{"material": "amorphous Ta₅₈Al₄₂ oxide", "family": "optical oxide films and glasses", "design": {"base": "Ta", "second": "Al", "second_percent": 42, "third": null, "third_percent": 0, "fourth": null, "fourth_percent": 0}, "nominal_atomic_percent": {"Al": 13.64, "O": 67.53, "Ta": 18.83}, "method": "One cell of this glass, which learned potentials quenched from the melt and DFT then relaxed. One cell's values scatter about the glass's. Springs kept the hot anions from pairing. So fast a quench leaves more disorder than a real glass has, and the composition may really crystallise or unmix. VASP then calculated the cells in r²SCAN+rVV10 at one k-point, without spin. A cell counts as relaxed if no force is over 0.15 eV/Å. A learned potential proposes how the ions follow a strain or a field, and directions in which it slides are pinned. That can leave one cell's modulus a fifth too high. The moduli are Voigt's averages, an upper bound. Neighbours are counted within 1.32 times the cation's usual distance to its three nearest anions, and their means are over the cations. The mean bond length averages each kind of bond's median. The formation energy is from the elements' crystals and molecules, whose runs had their own cutoff and k-meshes, with no correction. The electrons' responses are plain r²SCAN's. The spectrum is of independent electrons on a finer mesh, with the empty bands raised by HSE06's shift. Tauc's line is fitted where α is 30,000 to 200,000 per cm, and no gap is given where it ends well below the cells' lowest transitions. The index is at 633 nm, from ε∞ in a finite field, with that spectrum's dispersion.", "check_against_measurements": {"summary": "Against measurements on dense films and bulk glasses of oxides and oxynitrides, this method's mean error, and its root-mean-square error in a change, were: density 1% low and 5% (45 cases); Young's modulus 18% low and 21% (29 cases); index 1% high and 3% (34 cases); dielectric constant κ 3% low and 37% (76 cases); Tauc gap 13% low and 23% (31 cases, and 1 with no value). Over amorphous materials of all sorts, they were 1% high and 2% for 50 bond lengths, and 1% high and 13% for 53 coordination numbers. No formation energy or thermal conductivity was compared.", "properties": {"density": {"bar": "met", "least_change_taken_as_resolved": "12%"}, "Young's modulus": {"bar": "missed, with an error in a change of 21% (23% among films), against a bar of 11% and 64% for predicting no change", "least_change_taken_as_resolved": "26%"}, "refractive index": {"bar": "missed, with an error in a change of 4.1% among films, against a bar of 3.5% and 19% for predicting no change", "least_change_taken_as_resolved": "7%"}, "dielectric constant κ": {"bar": "missed, with an error in a change of 37% (45% among films), against a bar of 15% and 90% for predicting no change", "least_change_taken_as_resolved": "57%"}, "Tauc gap": {"bar": "missed, with an error in a change of 23%, against a bar of 9% and 39% for predicting no change", "least_change_taken_as_resolved": "26%"}, "mean bond length": {"bar": "missed, with an error in a change of 2.7% among films, against a bar of 2% and 22% for predicting no change", "least_change_taken_as_resolved": "4%"}, "mean coordination number": {"bar": "missed, with an error in a change of 13% (15% among films), against a bar of 10% and 69% for predicting no change", "least_change_taken_as_resolved": "17%"}}}, "atoms_in_the_cell": {"Al": 13, "O": 67, "Ta": 19}, "density_g_per_cm3": 5.986, "youngs_modulus_gpa": 77.173, "mean_coordination": 5.062, "mean_bond_length_angstrom": 1.899, "formation_energy_ev_per_atom": -3.051, "static_dielectric_constant": 10.876, "refractive_index": 1.885, "tauc_gap_ev": 4.948, "bulk_modulus_gpa": 58.327, "shear_modulus_gpa": 30.158, "electronic_dielectric_constant": 3.44, "hse06_gap_between_levels_at_gamma_ev": 4.859, "failures": [], "structure_from_the_learned_potential": {"cubic_cell_side_angstrom": 11.108, "positions_angstrom": {"Al": [[2.057, 3.813, 1.334], [2.413, 4.125, 7.543], [1.527, 6.711, 9.406], [7.656, 7.674, 8.002], [9.205, 3.013, 3.327], [0.249, 10.886, 5.179], [6.343, 4.359, 3.89], [9.807, 0.276, 9.076], [3.979, 1.247, 8.02], [4.305, 2.975, 5.602], [5.145, 2.751, 1.396], [4.353, 9.837, 2.814], [3.392, 5.51, 4.067]], "O": [[6.041, 2.713, 2.988], [1.169, 3.734, 6.308], [3.433, 6.401, 2.481], [8.13, 9.165, 7.158], [4.905, 10.016, 10.158], [0.303, 10.937, 8.443], [5.681, 0.975, 7.881], [2.952, 11.096, 7.475], [9.833, 10.15, 4.875], [3.543, 1.518, 9.695], [6.181, 5.513, 2.508], [1.671, 4.94, 8.932], [3.755, 3.793, 1.295], [1.861, 4.638, 4.018], [1.322, 7.728, 3.383], [10.122, 1.449, 10.454], [8.458, 6.468, 7.082], [7.439, 10.281, 3.521], [10.953, 6.159, 10.054], [6.627, 5.479, 5.291], [3.722, 6.933, 5.116], [1.066, 5.28, 1.564], [8.386, 2.723, 6.148], [0.953, 3.269, 11.063], [10.109, 6.087, 4.108], [8.242, 9.169, 1.117], [10.648, 3.313, 8.357], [1.695, 0.607, 0.537], [7.392, 3.042, 8.686], [1.073, 9.591, 5.995], [0.364, 1.358, 5.941], [3.678, 5.281, 7.136], [5.216, 7.274, 0.126], [7.243, 0.178, 5.803], [3.128, 2.045, 4.722], [1.027, 0.454, 3.772], [8.135, 7.562, 9.706], [5.906, 2.268, 5.577], [5.929, 7.453, 7.66], [3.595, 2.802, 7.241], [5.496, 8.467, 2.845], [3.601, 9.494, 1.195], [8.158, 4.27, 3.863], [1.008, 8.073, 8.474], [1.176, 6.728, 5.87], [7.965, 0.726, 9.286], [3.17, 8.606, 6.828], [8.356, 1.417, 3.399], [9.953, 4.754, 6.231], [4.562, 4.311, 4.475], [6.427, 3.031, 0.175], [5.107, 0.148, 3.538], [1.381, 2.527, 2.345], [8.086, 7.778, 4.735], [9.162, 3.926, 10.565], [9.435, 1.09, 7.488], [10.669, 7.765, 1.046], [10.63, 3.151, 4.42], [3.162, 9.492, 4.031], [10.322, 11.087, 1.754], [9.779, 9.818, 10.009], [3.492, 7.259, 9.005], [9.938, 2.713, 1.774], [2.473, 9.795, 9.862], [4.546, 1.092, 1.133], [7.741, 0.882, 0.77], [2.183, 7.359, 0.005]], "Ta": [[7.404, 1.528, 7.479], [5.165, 6.902, 1.956], [8.179, 9.556, 5.329], [1.674, 9.822, 8.046], [10.906, 4.295, 9.919], [8.478, 10.91, 2.005], [2.228, 8.32, 5.064], [0.348, 5.287, 5.094], [7.924, 2.42, 10.417], [8.417, 5.921, 5.314], [1.194, 7.078, 1.624], [3.901, 8.534, 10.51], [4.209, 7.042, 7.18], [0.056, 1.544, 0.944], [1.375, 2.216, 4.266], [9.284, 8.364, 10.904], [10.224, 2.747, 6.574], [6.517, 1.117, 4.161], [3.448, 0.265, 11.015]]}}, "structure_relaxed_by_dft": {"cubic_cell_side_angstrom": 11.048, "positions_angstrom": {"Al": [[2.029, 3.801, 1.235], [2.365, 4.15, 7.515], [1.537, 6.761, 9.325], [7.649, 7.672, 7.996], [9.11, 2.967, 3.331], [0.232, 10.846, 5.081], [6.267, 4.308, 3.921], [9.769, 0.247, 9.043], [3.945, 1.274, 8.001], [4.265, 2.986, 5.6], [5.093, 2.704, 1.398], [4.296, 9.776, 2.781], [3.332, 5.485, 3.987]], "O": [[5.971, 2.694, 2.978], [1.142, 3.733, 6.264], [3.413, 6.378, 2.397], [8.198, 9.149, 7.173], [4.926, 9.994, 10.138], [0.385, 11.013, 8.471], [5.639, 1.014, 7.868], [2.989, 0.004, 7.371], [9.781, 10.061, 4.769], [3.494, 1.506, 9.671], [6.156, 5.483, 2.544], [1.597, 5.001, 8.886], [3.731, 3.782, 1.248], [1.803, 4.607, 3.962], [1.317, 7.486, 3.476], [10.001, 1.427, 10.426], [8.411, 6.419, 7.107], [7.364, 10.175, 3.515], [10.785, 6.32, 10.015], [6.512, 5.409, 5.368], [3.707, 6.901, 5.029], [1.055, 5.288, 1.419], [8.338, 2.716, 6.148], [0.903, 3.248, 10.945], [9.969, 6.123, 4.123], [8.389, 8.95, 1.073], [10.554, 3.357, 8.354], [1.645, 0.557, 0.532], [7.411, 3.014, 8.7], [1.044, 9.579, 5.962], [0.379, 1.355, 5.886], [3.643, 5.263, 7.069], [5.259, 7.219, 0.086], [7.193, 0.174, 5.797], [3.098, 2.056, 4.706], [0.988, 0.505, 3.681], [8.102, 7.461, 9.681], [5.876, 2.302, 5.537], [5.931, 7.528, 7.62], [3.535, 2.814, 7.232], [5.451, 8.419, 2.856], [3.559, 9.364, 1.165], [8.075, 4.232, 3.892], [0.983, 8.098, 8.387], [1.174, 6.681, 5.929], [7.924, 0.668, 9.231], [3.189, 8.556, 6.768], [8.294, 1.371, 3.4], [9.891, 4.741, 6.208], [4.483, 4.291, 4.429], [6.41, 2.945, 0.224], [5.042, 0.12, 3.549], [1.346, 2.56, 2.284], [7.923, 7.722, 4.786], [9.11, 3.945, 10.565], [9.426, 1.064, 7.446], [10.836, 7.852, 1.104], [10.542, 3.156, 4.403], [3.039, 9.435, 3.934], [10.256, 11.009, 1.767], [9.791, 9.675, 9.861], [3.498, 7.211, 8.875], [9.823, 2.705, 1.765], [2.514, 9.734, 9.773], [4.47, 1.05, 1.188], [7.675, 0.733, 0.768], [2.263, 7.315, 10.966]], "Ta": [[7.378, 1.513, 7.469], [5.182, 6.87, 1.925], [8.13, 9.507, 5.332], [1.675, 9.84, 7.982], [10.804, 4.383, 9.893], [8.425, 10.663, 1.968], [2.192, 8.272, 5.06], [0.305, 5.311, 5.052], [7.925, 2.352, 10.42], [8.313, 5.869, 5.344], [1.365, 7.067, 1.621], [3.961, 8.447, 10.37], [4.261, 7.001, 7.052], [0.03, 1.516, 0.979], [1.357, 2.269, 4.227], [9.454, 8.155, 10.733], [10.187, 2.733, 6.569], [6.473, 1.099, 4.131], [3.415, 0.22, 10.966]]}}, "run_times": ["melt and quench on the learned potential PET-MAD-S 1.6 (with VASP's single points, to correct its pressure), 6 runs (98 to 99 atoms): 3,941 to 5,619 s each on 4 vCPUs (AMD EPYC, Intel Xeon).", "r²SCAN+rVV10 relaxation in VASP, 6 runs (98 to 99 atoms): 377 to 1,003 s each on 16 vCPUs (AMD EPYC, Intel Xeon).", "r²SCAN response to a field in VASP, 4 runs (98 to 99 atoms): 983 to 2,695 s each on 16 vCPUs (AMD EPYC, Intel Xeon).", "r²SCAN+rVV10 force constants in VASP, 4 runs (98 to 99 atoms): 425 to 1,130 s each on 16 vCPUs (AMD EPYC).", "r²SCAN+rVV10 elastic constants in VASP, 6 runs (98 to 99 atoms): 780 to 1,467 s each on 16 vCPUs (AMD EPYC, Intel Xeon).", "HSE06 levels in VASP, 4 runs (98 to 99 atoms): 114 to 232 s each on 16 vCPUs (AMD EPYC, Intel Xeon).", "r²SCAN optical spectrum in VASP, 4 runs (98 to 99 atoms): 412 to 743 s each on 16 vCPUs (AMD EPYC, Intel Xeon)."]}